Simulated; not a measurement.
{"formula": "Ca4Rh3H12", "space_group": "Im-3m", "property": "surface energy and work function", "of": {"face": "(2 1 1)", "terminations": ["H, with half a plane of H at 0.64 Å and Ca2RhH2 at 1.38 Å beneath it as cut", "half a plane of H, with Ca2Rh2 at 0.69 Å, H at 0.79 Å, 4 H at 1.41 Å and Ca2RhH2 at 2.17 Å beneath it as cut"]}, "method": {"name": "r²SCAN on a slab", "program": "dft", "known_error": "In our r²SCAN tests, work functions were 0.2 eV too low on average and up to 0.7 (37 faces of 16 crystals), and five elements' mean surface energies within 21% of measurement; compounds' are untested."}, "notes": ["The surface stress is rough: in our test on one face of a metal, it went from 0.8 to 1.9 N/m with the mesh and the thickness.", "The cut isn't flat, but goes round some atoms.", "The cut breaks 34.1 Ca–H (2.57 Å) and 6.2 Rh–H (1.81 Å) bonds per nm², for the two new faces together.", "The slab's two sides differ, so its energy and stress are their means, and any pair of numbers is in the order of the terminations.", "The slab is bare and stoichiometric. A learned potential (PET-OMat) chose its cut and starting positions, from which r²SCAN relaxed it, with its middle held. A reconstruction may have been missed, and no other thickness was tried."], "caution": "Some of these results are doubtful; see the notes after them.", "values": {"mean_surface_energy_J_per_m2": 1.04, "work_function_eV": [2.67, 3.41], "mean_tensile_surface_stress_averaged_over_directions_N_per_m": 0.9, "outer_atoms_move_out_from_slab_middle_A": [{"H": -0.17}, {"H": -0.08}]}, "structure": {"cell": {"a": 7.26}, "sites": [["Ca", "8c", 0.25, 0.25, 0.25], ["Rh", "6b", 0, 0.5, 0.5], ["H", "12d", 0.25, 0, 0.5], ["H", "12e", 0.2669, 0, 0]], "relaxed_in": "r²SCAN", "starting_structure": "a calculated one from the Materials Project", "slab": {"atoms": 76, "thickness_A": 11.9, "surface_cell": {"a": 6.29, "b": 10.27, "gamma": 90.0}}}, "ground_state": {"method": "r²SCAN", "program": "dft", "energy_above_hull_meV_per_atom": 0, "magnetic_order": "none"}, "notes_on_the_results": {"notes": ["Those differ slightly, which adds to the error of any difference between the runs, and can by itself fail a check.", "Another cut of this face gives 1.01 J/m², as the mean of its two sides."]}, "run_times": {"this_property": ["The learned potential PET-OMat, first guess at the structure, which DFT may not use (19 atoms): 10 s on 4 vCPUs (AMD EPYC).", "The learned potential PET-OMat, screening and relaxations of candidate slabs, 4 runs: from 44 s (at most 112 atoms, 1 face) to 3.8 min (at most 112 atoms, 5 faces) on 16 vCPUs (AMD EPYC), summing to 7.9 min.", "r²SCAN relaxation in a fixed cell, 5 runs (cell with vacuum): from 32 s (38 atoms, 36 k-points, 5 steps) to 1.7 min (76 atoms, 24 k-points, 7 steps) on 16 vCPUs (AMD EPYC), summing to 4.9 min.", "r²SCAN single point, 7 runs: from 19 s (19 atoms, 1,053 k-points) to 2.4 min (76 atoms, 54 k-points, cell with vacuum) on 16 vCPUs (AMD EPYC), summing to 7.3 min.", "r²SCAN single point (57 atoms, 64 k-points, cell with vacuum): 1.7 min on 16 vCPUs (Intel Xeon).", "Together these used 5.9 vCPU-hours.", "These runs were for 5 cuts of its faces together."]}}